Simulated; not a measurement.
{"formula": "ZrTeSe2", "space_group": "P2_1/m", "property": "orbital make-up of the electronic states", "method": {"name": "r²SCAN+rVV10, with Löwdin's projections of the states", "program": "our DFT code", "known_error": "In our tests on 61 crystals, our DFT code and VASP agreed within 0.05 eV on a centre and 1 point on a share nine times in ten, but another choice of orbitals often changes a share by 10 to 60% of itself, and typically moves a centre by 0.1 eV, or by 0.3 for an early metal's d and 0.7 for a metal's p."}, "notes": ["Our DFT code projects the states on free atoms' orbitals, made orthogonal by Löwdin's method, and our own script averages over energy, so counts and shares are approximate.", "A shell's centre is the mean energy of the middle 80% of its filled states, over all its element's atoms, and its marks are the means around their 10% and 90% points. Its count includes its share of the bonds, so a formally empty shell has one too.", "Energies are from the Fermi level, and states are counted down to −17 eV. A shell may have gaps between its marks, so its centre is a mean and needn't be a level. Weight in a distant band can pull a mark far out, and the centre too.", "Densities of states are of both spins, and are converged to about 5%, except beside narrow peaks and in dips. Those at the Fermi level are averaged over about 0.1 eV, so beside a steep edge they take in its tail.", "The rest of the states lies in shells that aren't named, such as most elements' outer s, or in no orbital, as between the atoms. Most metals' empty p shells aren't projected on, so their neighbours' counts and shares take in part of that weight.", "These states are calculated without spin–orbit coupling, which would split Se 4p and Te 5p."], "caution": "The crystal's structure or ground state is in some doubt; see the notes after the results.", "structure": {"cell": {"a": 5.464, "b": 3.852, "c": 9.927, "beta": 99.87}, "sites": [["Zr", "2e", 0.2025, 0.25, 0.3494], ["Te", "2e", 0.6365, 0.25, 0.8499], ["Se", "2e", 0.0823, 0.25, 0.7999], ["Se", "2e", 0.731, 0.25, 0.4512]], "relaxed_in": "r²SCAN+rVV10", "starting_structure": "a calculated one from the Open Quantum Materials Database"}, "values": {"filled_shells": {"Zr 4d": {"electrons_per_atom": 2.8, "centre_eV": null, "lower_mark_eV": null, "upper_mark_eV": -0.9}, "Te 5s": {"electrons_per_atom": 1.9, "centre_eV": -10.93, "lower_mark_eV": -13.9, "upper_mark_eV": -6.4}, "Te 5p": {"electrons_per_atom": 4.0, "centre_eV": -2.75, "lower_mark_eV": -6.0, "upper_mark_eV": -0.9}, "Se 4p": {"electrons_per_atom": 4.5, "centre_eV": -3.09, "lower_mark_eV": -5.2, "upper_mark_eV": -1.2}}, "states_at_the_fermi_level_per_eV_per_atom": 0.046, "mean_states_per_eV_per_atom_in_ranges_from_the_fermi_level": {"−1.5 to 0 eV": 0.57, "−0.3 to 0 eV": 0.1, "0 to 0.3 eV": 0.027, "0 to 1.5 eV": 0.21}, "shares_at_the_fermi_level_percent": {"Te 5p": 56, "Se 4p": 23, "Zr 4d": 18, "the rest": 4}, "states_at_the_fermi_level_per_eV_per_atom_of_its_element": {"Zr 4d": 0.032, "Te 5s": 0.001, "Te 5p": 0.1, "Se 4p": 0.021}}, "ground_state": {"method": "r²SCAN+rVV10", "program": "our DFT code", "energy_above_hull_meV_per_atom": 46, "magnetic_order": "none"}, "notes_on_the_results": {"notes": ["Part of Zr 4d lies far down, among the s bands, which pull its lower mark down to −9.0 eV, and can pull its centre too, which comes out at −2.92 eV, so neither is given as a value.", "Within 1.5 eV of the Fermi level the density of states, per eV and atom and averaged over about 0.1 eV, is highest (1.29) at −1.30 eV. Within 1.5 eV of the Fermi level it is lowest (0.022) at +0.05 eV.", "The remaining notes are on the crystal's structure and ground state.", "The ground state's bands, in r²SCAN+rVV10, touch or overlap only slightly, and that functional can close a real gap."]}, "run_times": {"this_property": ["Our DFT code, r²SCAN+rVV10 single point with density of states (8 atoms, 252 k-points, 1,428-point k-mesh for the density of states): 34 s on 16 vCPUs (AMD EPYC)."]}}